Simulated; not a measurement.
{"title": "The resistivity that dilute Hf adds to Ta", "method": "Plane-wave PAW DFT in our DFT code, at 570 eV with a Fermi–Dirac smearing of 0.1 eV. In a small cell of 64 sites, r²SCAN relaxed each defect from one or more shaken starts with no symmetry, and the lowest end was searched for lower electronic and magnetic states in each functional but LAK, which is run without spin, and only where r²SCAN finds no moment. A moment that gains under 0.01 eV is dropped. That form, and up to two within 0.2 eV of it, were then relaxed with their symmetry held in a large cell of 216 sites at the crystal's own lattice, which chose between them. The resistivity is that of a lone defect in the infinite metal, to all orders in the large cell's self-consistent potential (on 4×4×4 k-points), and is averaged over its equivalent sites and orientations. One at.% is one defect for each 100 of the crystal's atoms. PBEsol, RPBE and LAK take the same structure, scaled to their own volume of the crystal. It's the cold, dilute limit, with no phonons, clusters or Kondo effect, and with no spin–orbit coupling unless that is named.", "our tests": "In our r²SCAN tests on about ten symmetric defects in six good metals, a denser mesh or a smearing of 0.04 eV changed the resistivity by at most 2%, and a cell of half the size by at most 4% (or 5% for one very weak scatterer). On 28 impurities' places, about twice as many fresh starts of the same kinds found nothing lower by more than about 0.01 eV, but other kinds of start often did. The functionals' spread is no bound on the error. Where H, B, C, N, O, F, P, S, Cl or Ar stands for a host atom, it was also searched from farther off that site. That found a lower form or pair at about one site in five, as their records say. Other guests had that search only in a few roomy hosts. About 600 of the searched sites also had a wider search in VASP, which led to a still lower form or pair at about 4% of them, so some of the rest probably have one too.", "lab check": "This method passed its lab check on elemental metals. The main method differed from the measured residual resistivities of 67 solutes and vacancies, in 12 elemental metals, by 30% on average, where our limit for passing is 35%. The 6 vacancies were off by a factor of 1.6 on average (5 too high), and the 12 solutes in cobalt by a factor of 1.6 on average (11 too low). The worst was a magnetic solute, too low by a factor of 4.9 in r²SCAN, but within a quarter in three other functionals. The main method differed from 6 less certain values, among them Ru's only two, by a factor of 2.3 on average. We found no measurement for Rh, Ir or a compound.", "host": {"formula": "Ta", "structure": "bcc", "space group": "Im-3m (229)", "a, b and c in r²SCAN, Å": [3.305, 3.305, 3.305]}, "defects": [{"defect": "Hf on the Ta site", "the added resistivity in the dilute limit, in µΩ·cm per at.%, as a mean over directions": {"r²SCAN": 0.864, "PBEsol": 0.775, "RPBE": 0.86, "LAK": 1.08}, "the methods' range, as % of their mean": 34, "that resistivity from the small cell, in r²SCAN": {"relaxed": 0.874, "with the host's atoms left on their sites": 0.389, "relaxed, with spin–orbit coupling": 0.935}, "the relaxed defect, in r²SCAN": {"nearest atoms' distances from it, Å (and those of their sites in the perfect crystal)": ["8 Ta at 2.92 (2.86)", "6 Ta at 3.30 (3.31)"], "largest move of a host atom, Å": 0.06, "swelling of the crystal at a fixed number of sites, Å³, from the stress": 3.6, "Bader charge, e": 0.93}, "search": {"starts": 1}}], "series": ["The resistivity of Hf in place of an atom in conductors for wiring", "The resistivity of foreign atoms on the Ta site of Ta"], "structures, in r²SCAN": {"crystal": {"primitive vectors, Å": [[-1.6527, 1.6527, 1.6527], [1.6527, -1.6527, 1.6527], [1.6527, 1.6527, -1.6527]], "atoms, Å": ["Ta 0 0 0"], "supercell, in primitive vectors": [[6, 0, 0], [0, 6, 0], [0, 0, 6]]}, "Hf on the Ta site": {"place in the crystal, Å": [0.0, 0.0, 0.0], "nearest atoms, from there": ["Hf 0 0 0", "Ta 1.686 1.686 -1.686", "Ta -1.686 -1.686 1.686", "Ta 1.686 -1.686 1.686", "Ta -1.686 1.686 -1.686", "Ta -1.686 1.686 1.686", "Ta 1.686 1.686 1.686", "Ta 1.686 -1.686 -1.686", "Ta -1.686 -1.686 -1.686", "Ta 3.297 0 0", "Ta -3.297 0 0", "Ta 0 3.297 0", "Ta 0 0 3.297", "Ta 0 -3.297 0", "Ta 0 0 -3.297", "Ta 0 -3.312 3.312", "Ta 0 3.312 -3.312", "Ta -3.312 0 3.312", "Ta 3.312 3.312 0", "Ta 3.312 0 3.312", "Ta -3.312 3.312 0", "Ta 0 3.312 3.312", "Ta 0 -3.312 -3.312", "Ta 3.312 0 -3.312", "Ta 3.312 -3.312 0", "Ta -3.312 0 -3.312", "Ta -3.312 -3.312 0"]}}, "run_times": ["r²SCAN relaxation of the perfect crystal in our DFT code (1 atoms): 8 s on 8 vCPUs (AMD EPYC).", "r²SCAN relaxations from several starts, without symmetry, in our DFT code (64 atoms): 1,042 s on 16 vCPUs (AMD EPYC).", "r²SCAN search for lower electronic states in our DFT code, in which at least one calculation stopped for want of memory: 805 s on 16 vCPUs (AMD EPYC 9R45).", "r²SCAN search for lower electronic states in our DFT code (64 atoms): 40 s on one H100.", "PBEsol stresses of the perfect crystal, for its volume, in our DFT code (1 atoms): 8 s on 8 vCPUs (AMD EPYC).", "PBEsol search for lower electronic states in our DFT code (64 atoms): 1,038 s on 16 vCPUs (Intel Xeon Platinum 8488C).", "RPBE stresses of the perfect crystal, for its volume, in our DFT code (1 atoms): 8 s on 8 vCPUs (AMD EPYC).", "RPBE search for lower electronic states in our DFT code (64 atoms): 523 s on 16 vCPUs (Intel Xeon 6975P-C).", "r²SCAN relaxation in our DFT code (216 atoms): 713 s on 16 vCPUs (Intel Xeon 6975P-C).", "r²SCAN residual resistivity in our DFT code, in which at least one calculation stopped for want of memory: 221 s on 16 vCPUs (Intel Xeon 6975P-C).", "r²SCAN residual resistivity in our DFT code (216 atoms): 35 s on one H100.", "PBEsol residual resistivity in our DFT code, in which at least one calculation stopped for want of memory: 184 s on 16 vCPUs (Intel Xeon 6975P-C).", "PBEsol residual resistivity in our DFT code (216 atoms): 47 s on one H100.", "RPBE residual resistivity in our DFT code, in which at least one calculation stopped for want of memory: 329 s on 16 vCPUs (AMD EPYC 9755).", "RPBE residual resistivity in our DFT code (216 atoms): 41 s on one H100.", "LAK stresses of the perfect crystal, for its volume, in our DFT code (1 atoms): 8 s on 8 vCPUs (AMD EPYC).", "LAK residual resistivity in our DFT code, in which at least one calculation stopped for want of memory: 140 s on 16 vCPUs (AMD EPYC 9R45).", "LAK residual resistivity in our DFT code (216 atoms): 37 s on one H100.", "r²SCAN residual resistivity in our DFT code, 2 runs (64 atoms): 107 to 202 s each on 16 vCPUs (AMD EPYC, Intel Xeon 6975P-C).", "r²SCAN+SOC residual resistivity in our DFT code (64 atoms): 1,239 s on 16 vCPUs (Intel Xeon Platinum 8488C).", "r²SCAN single point on the perfect supercell in our DFT code, 2 runs (64 to 216 atoms): 75 to 311 s each on 16 vCPUs (Intel Xeon, Intel Xeon 6975P-C).", "PBEsol single point on the perfect supercell in our DFT code (216 atoms): 241 s on 16 vCPUs (Intel Xeon 6975P-C).", "RPBE single point on the perfect supercell in our DFT code (216 atoms): 141 s on 16 vCPUs (AMD EPYC).", "r²SCAN stresses of the perfect crystal, for its volume, in our DFT code (1 atoms): 9 s on 8 vCPUs (AMD EPYC)."]}